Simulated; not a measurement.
{"formula": "Sm(CN2)Cl", "space_group": "P2_1/m", "property": "band gap", "method": {"name": "HSE06, without phonons or spin–orbit coupling", "program": "our DFT code"}, "notes": ["HSE06's band edges were sought on its k-mesh, at points where the ground state's bands lie at or near their edges, and where its own levels pointed to a narrower gap. So a place that symmetry doesn't fix is usually taken from those bands, and is only rough.", "Real 4f levels can lie within the gap, and absorb light below it.", "Coordinates of k are in the reciprocal axes of the conventional cell.", "The remaining notes are on the crystal's structure and ground state.", "Sm is calculated as trivalent, with its 4f electrons held in the core, so their moment and levels are left out. Its PAW file is pslibrary's, regenerated with an added f projector that was set by agreement with VASP.", "Sm's empty 4f level may really lie below the conduction band, and narrow the gap."], "values": {"band_gap_eV": 4.56, "gap_type": "indirect", "valence_top_at": "near k = (0.5, 0.1, 0)", "conduction_bottom_at": "Γ", "least_direct_gap_eV": 4.9, "least_direct_gap_at": "near k = (0.39, 0, −0.14)"}, "structure": {"cell": {"a": 5.316, "b": 3.812, "c": 7.426, "beta": 99.06}, "sites": [["Sm", "2e", 0.1656, 0.25, 0.2351], ["C", "2e", 0.3504, 0.25, 0.8582], ["N", "2e", 0.1251, 0.25, 0.8829], ["N", "2e", 0.5713, 0.25, 0.8378], ["Cl", "2e", 0.7498, 0.25, 0.4636]], "relaxed_in": "r²SCAN", "starting_structure": "a calculated one, made by putting other elements into a structure from the Materials Project or the Crystallography Open Database and relaxing it with the learned potential PET-OMat"}, "ground_state": {"method": "r²SCAN", "program": "our DFT code", "energy_above_hull_meV_per_atom": 0, "band_gap_eV": 3.76, "magnetic_order_without_4f_moments": "none"}, "notes_on_the_results": {"on_the_method": {"known_error": "In our tests on ten ionic halides to which it gave 4 to 6 eV, HSE06 was 1.1 to 2.6 eV narrower than the measured band gap."}}, "run_times": {"this_property": ["Our DFT code, HSE06 single point with band energies (10 atoms, 36 k-points, bands at 5 k-points): 42 s on 16 vCPUs (Intel Xeon)."]}}